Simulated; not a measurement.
{"formula": "CsAuBr3", "space_group": "I4/mmm", "property": "the gap and the moments in a hybrid functional", "method": {"name": "a hybrid functional, starting from the crystal as relaxed in r²SCAN+rVV10", "program": "dft", "settings": {"hybrid": "r2SCAN0"}, "run_in": "r²SCAN0", "as_run": ["The DFT code calculated the crystal as relaxed in r²SCAN+rVV10, with no atom moved, in r²SCAN0, which has 25% exact exchange at every range, with the rest of exchange and correlation from r²SCAN."], "in_general": "Bands and any moments are made self-consistent in the hybrid from the ground state's magnetic order, with atoms held and without spin–orbit coupling. The less a crystal screens, the more exact exchange it needs. In our tests against 125 nonmagnetic solids' measured gaps, HSE06 was mostly nearer where PBE0 gave under 5 eV, which averaged 0.5 too wide. PBE0 was nearer above. Beyond 6.5 eV both fell short. The DFT code gives the levels and the moments, and our own scripts find the band edges among them."}, "notes": ["The DFT code calculated the crystal as relaxed in r²SCAN+rVV10, with no atom moved, in r²SCAN0, which has 25% exact exchange at every range, with the rest of exchange and correlation from r²SCAN."], "structure": {"cell": {"a": 7.677, "c": 11.26}, "sites": [["Cs", "4d", 0, 0.5, 0.25], ["Au", "2a", 0, 0, 0], ["Au", "2b", 0, 0, 0.5], ["Br", "4e", 0, 0, 0.2174], ["Br", "8h", 0.2704, 0.2704, 0]], "relaxed_in": "r²SCAN+rVV10", "starting_structure": "a calculated one from the Materials Project"}, "values": {"band_gap_by_r²SCAN0_in_eV": 1.32}, "notes_on_the_results": {"notes": ["Band gap (r²SCAN0): 1.32 eV, indirect, from a point near k = (0.4, 0, 0) to the zone-boundary point k = (0.5, 0, 0.5). At their nearest, the two edges' k-points lie 0.29 Å⁻¹ apart. The least direct gap is 1.37 eV, at a point near k = (0.45, 0, 0.03). r²SCAN+rVV10's own gap is 0.42 eV, from a point near k = (0.4, 0, 0) to a point near k = (0.49, 0, 0.08), and its least direct gap is 0.46 eV. Here k is in the reciprocal axes of the conventional cell."]}, "run_times": {"this_calculation": ["r²SCAN0 single point (10 atoms, 75 k-points): 42 s on 16 vCPUs (AMD EPYC).", "r²SCAN0 single point with band energies (10 atoms, 75 k-points, bands at 3 k-points): 1.8 min on 16 vCPUs (Intel Xeon).", "Together these used 40 vCPU-minutes."]}}